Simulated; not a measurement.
{"formula": "ZrGa3", "space_group": "Pm-3m", "property": "electric field gradients and quadrupole couplings", "method": {"name": "r²SCAN", "program": "dft", "known_error": "In our tests on 74 crystals, 83 quadrupole couplings of various elements lay typically 10% from the measured ones, and within 25% four times in five, though small ones can be far off."}, "notes": ["The gradients are for atoms at rest. Vzz is the tensor's principal value of largest size. A coupling is the size of eQVzz/h, for the isotope's tabulated quadrupole moment Q (Stone, IAEA, INDC(NDS)-0833, 2021)."], "caution": "The crystal's structure or ground state is in some doubt; see the notes after the results.", "structure": {"cell": {"a": 4.09}, "sites": [["Zr", "1a", 0, 0, 0], ["Ga", "3c", 0, 0.5, 0.5]], "relaxed_in": "r²SCAN", "starting_structure": "a calculated one from the Alexandria database"}, "values": {"sites": {"Zr": {"Vzz_1e21_V_per_m2": 0.0}, "Ga": {"Vzz_1e21_V_per_m2": 7.49, "asymmetry": 0.0, "Vzz_axis": "along ⟨100⟩", "isotope": "69Ga", "quadrupole_coupling_size_MHz": 31.0, "highest_NQR_line_MHz": 15.5}}}, "ground_state": {"method": "r²SCAN", "program": "dft", "energy_above_hull_meV_per_atom": 40, "magnetic_order": "none"}, "notes_on_the_results": {"notes": ["Among the atoms of Ga, Vzz lies along 3 different directions.", "By Löwdin's projections, Ga's p orbital along the axis of Vzz holds 0.59 electrons, and the two across it 0.75 each on average. These counts move charge from anions to cations, so they compare only between sites with like neighbours, and to about 0.03 electron. In our tests an imbalance of under 0.2 electron followed the gradient poorly.", "The remaining notes are on the crystal's structure and ground state.", "The crystal lies 40 meV per atom above another structure of this formula, one from the Materials Project in space group I4/mmm."]}, "run_times": {"this_property": ["r²SCAN single point with electric field gradients, 2 runs (4 atoms): 18 s (5,488 k-points) and 37 s (16,384 k-points) on 4 vCPUs (Intel Xeon).", "r²SCAN single point (4 atoms, 3,456 k-points): 18 s on 4 vCPUs (Intel Xeon).", "Together these used 4.9 vCPU-minutes."]}}